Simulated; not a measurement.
{"formula": "CaAg2Zn10", "space_group": "Fmmm", "property": "plasma frequency and Fermi velocity", "method": {"name": "r²SCAN", "program": "The DFT code and BoltzTraP2 26.3.1", "known_error": "In our tests on 28 metals, its plasma frequencies missed the measured ones by 13% in the median and were mostly too high, most of all in the magnets Fe and FeSn, at 1.7 and 2.6 times the measured."}, "notes": ["BoltzTraP2 interpolated the bands from 3541 irreducible k-points. The sums over the Fermi surface are at 300 K, without spin–orbit coupling. The plasma frequency is Drude's, unscreened. All electrons are taken to have one mean free path λ, which isn't calculated. Correlations that make electrons heavier are left out."], "structure": {"cell": {"a": 5.347, "b": 12.555, "c": 12.553}, "sites": [["Ca", "4a", 0, 0, 0], ["Ag", "8e", 0.25, 0.25, 0], ["Zn", "8d", 0.25, 0, 0.25], ["Zn", "16m", 0, 0.1074, 0.3874], ["Zn", "16m", 0, 0.1759, 0.1804]], "relaxed_in": "r²SCAN", "starting_structure": "a calculated one from the Alexandria database"}, "values": {"plasma_frequency_eV": 6.01, "rms_fermi_velocity_1e5_m_per_s": 8.19, "resistivity_times_mean_free_path_1e-16_ohm_m2": 12.2, "lowest_plasma_frequency_eV": 5.59, "highest_plasma_frequency_eV": 6.75, "resistivity_times_mean_free_path_along_best_axis_1e-16_ohm_m2": 10.6, "resistivity_times_mean_free_path_along_worst_axis_1e-16_ohm_m2": 13.5}, "ground_state": {"method": "r²SCAN", "program": "dft", "energy_above_hull_meV_per_atom": 72, "magnetic_order": "none"}, "notes_on_the_results": {"notes": ["The plasma frequency is 6.75 eV along a, 5.61 along b and 5.59 along c, with a root mean square of 6.01. On their own k-mesh, these sums have 0.33 states per eV and atom at the Fermi level.", "The resistivity times λ is 10.6 × 10⁻¹⁶ Ω m² along a, 13.0 along c and 13.5 along b, with a harmonic mean of 12.2."]}, "run_times": {"this_property": ["r²SCAN single point with band energies, 10 runs (13 atoms, 256 k-points): from 6 s (bands at 71 k-points) to 76 s (bands at 1,770 k-points) on 16 vCPUs, summing to 6.7 min.", "BoltzTraP2, band interpolation and Boltzmann transport, 4 runs (13 atoms, 7 bands): from 8 s (71 irreducible k-points) to 21 s (1,323 irreducible k-points) on 4 vCPUs (AMD EPYC), summing to 52 s.", "BoltzTraP2, band interpolation and Boltzmann transport (13 atoms, 7 bands, 3,541 irreducible k-points): 38 s on 32 vCPUs (AMD EPYC).", "Together these used 2.2 vCPU-hours."]}}